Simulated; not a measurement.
{"title": "Solution and diffusion of O in amorphous TaB₂", "host": "amorphous TaB₂", "guest": "O", "method": "Plane-wave PAW DFT in VASP 6.6.1, as means over periodic cells of 100 to 120 atoms that learned potentials quenched. The learned potential PET-MAD-S 1.6 mapped the guest's sites and hops. r²SCAN chose among them, and relaxed the lowest site and the highest saddle. PBEsol and RPBE are single points on those structures, scaled to their own volumes of the host, and may themselves prefer others. The searches, relaxations and vibrations used 400 eV, the k-point (¼, ¼, ¼), Gaussian smearing of 0.15 eV and, for most elements, cheaper PAW files. The final single points used 500 eV, a shifted 2×2×2 mesh and smearing of 0.1 eV, extrapolated to none, with the files B_GW, O_GW_new, Ta_pv. Atoms were moved without spin. r²SCAN's final run was repeated from starting moments for the glass alone, and for another structure if that or a rough test of its own gained over 0.01 eV. The lower counts, and the other methods have no spin. r²SCAN favours moments, so a few μB in a cell needn't mean that the real glass is magnetic. The potential's own forces on the glass alone were subtracted from it, and we added weak springs against the glass's rearrangements, which it puts too low. Sites and tops were ranked by DFT's single points, less the potential's estimate of their further relaxation, and it also chose the steps of DFT's relaxations. The highest saddle was converged on DFT's forces, has a negative curvature along its mode, and was relaxed to both sides. The energies of the other sites and tops are r²SCAN's single points at structures that the potential relaxed, and so are too high, and can lie over the converged saddle. The chain's neighbours and jumps are all the potential's, and its sample of places is spread evenly over the potential's ranking.", "lab_check": "This sort of case hasn't been checked against measurements. For H in metallic glasses, the same calculation mostly gave barriers that were too high, by 30 to 80%, and too low a D.", "known_errors": "Six cells with H, O or F were repeated in r²SCAN in four ways: on a 3×3×3 mesh, at 600 eV with more exact PAW files, relaxed on the final settings, and in a second program (our DFT code). The activation energy of diffusion moved by at most 0.08 eV or 6%, and the solution energy by at most 0.03 eV or 14% for H, and 0.11 eV or 3% for O and F. The search can err by more. A harder map, from another seed, changed neither energy in three cells with H. In six with O or F it left the solution energy alone, and changed the activation energy by −7 to +3%, or once by −13% through a fall of the glass's own. In three with Cl it moved the solution energy by −0.9 to +0.2 eV (up to 70%), and the activation energy by −8 to +39%. Relaxing four more sites in DFT gave a lower total energy in 2 of 12 cells with O or F, by 8 and 24% of the activation energy, perhaps through falls of the glass's own. No other guest had these tests. They came before a further search, with the guest in each host atom's place, which a cell names if it had it. Between the cells of one glass, the activation energy of diffusion has a standard deviation of about 15%. The solution energy's is 0.06 eV for H in alloys and 0.2 eV in nitrides and carbides (of a typical 0.4 eV), 0.2 to 0.3 eV for N, O and F (about 10%), 0.3 to 0.4 eV for B, C and Cl (35 to 50%), and 0.2, 0.45 and 0.7 eV for He, S and Ar (about 20%). Br's is 0.7 eV, as large as its typical value. A smaller difference between two hosts may be chance.", "the_host": {"cells": "3 periodic cells with no surface, chosen from four or five for a low energy and no strong Bragg peak, though so small a cell can be partly ordered or demixed. Learned potentials quenched them from the melt (NEP89, under 1 GPa, at about 40 K/ps). The learned PET-MAD-S 1.6 annealed each briefly and kept whichever of 520 or more local disturbances, swaps of unlike atoms among them, lowered it, and r²SCAN relaxed it to about zero stress, in our DFT code, which also gave its density and modulus. Such a glass can still settle further, and a deposited film can be more porous, less pure or crystalline.", "atoms_in_a_cell": {"B": 80, "Ta": 40}, "density_g_cm3": 11.28, "rough_bulk_modulus_GPa": 250.0}, "definitions": "The guest is one added, neutral atom in a cell of fixed size. No atom is taken out, so a slow reaction with the film could end lower. Its solution energy is that of the lowest site found, over the glass and one atom's share of triplet O₂ gas, in the same method. The activation energy of permeation is that of the highest saddle on the lowest chain of hops found that repeats without end, in whichever direction is easiest, from the same zero, and can be negative. That of diffusion is the difference of the two. Both are for a dilute guest that has found the lowest site, with no pores, surfaces or other guests, and none of the three includes vibrations. A chain restores the glass once in each period, so any easier way that leaves it changed, as by trading places with its atoms, is missed. Sites at which the potential shows that the glass has had a fall of its own aren't used. Where DFT still finds that the glass's moves at the site or the saddle lower it without the guest, that energy counts from the lower glass. The guest's own damage can hide such a fall, and none is taken out of the total energies of the chain and the other places. Vibrations are the guest's own, harmonic, with the host held, and at the saddle the two highest count. All three can be real there, since the unstable mode also moves the host. A zero-point term is to be added to its energy. D can be off by several orders of magnitude, and by most when cold. It's the chain's mean squared jump times the quantum harmonic rate from the lowest site over the highest saddle, with no tunnelling, no other sites filled and no other saddles. Its mean over the cells is geometric. A partial volume comes from the rise in pressure and the host's rough bulk modulus, and so does the estimated change at a relaxed volume, which isn't included in any value. Neighbours are at most 15% farther than the nearest atom, or 28% once each distance is divided by the sum of the two covalent radii. atoms_near gives the x, y and z from the guest, in Å, of the atoms within 3.4 Å. Charges are Bader's.", "means_over_the_cells": {"solution_energy_eV": {"r²SCAN": -2.47, "PBEsol": -2.44, "RPBE": -1.88}, "activation_energy_of_permeation_eV": {"PBEsol": 0.58, "RPBE": 0.97}, "activation_energy_of_diffusion_eV": {"r²SCAN": 3.1, "PBEsol": 3.02, "RPBE": 2.85}, "zero-point_terms_eV": {"r²SCAN": {"solution_energy": 0.05, "activation_energy_of_permeation": 0.03, "activation_energy_of_diffusion": -0.02}}, "log10_of_D_in_m²_per_s": {"25 °C": {"r²SCAN": -59.1, "PBEsol": -57.8, "RPBE": -54.9, "spread": 4.2}, "100 °C": {"r²SCAN": -48.6, "PBEsol": -47.5, "RPBE": -45.2, "spread": 3.4}, "400 °C": {"r²SCAN": -30.0, "PBEsol": -29.4, "RPBE": -28.1, "spread": 1.9}}, "log10_of_the_ideal_gas's_pressure_in_bar_that_half_fills_the_lowest_site": {"25 °C": {"r²SCAN": -72.7, "PBEsol": -71.7, "RPBE": -52.8, "spread": 19.9}, "100 °C": {"r²SCAN": -56.1, "PBEsol": -55.3, "RPBE": -40.2, "spread": 15.9}, "400 °C": {"r²SCAN": -26.8, "PBEsol": -26.3, "RPBE": -17.9, "spread": 8.8}}}, "methods_agree_on_the_sign_of": {"solution_energy": true, "activation_energy_of_permeation": true}, "methods'_spread_as_a_%_of_the_activation_energy_of_diffusion": 8, "by_cell": {"cell 1": {"search": "On the potential, 220 starts, 100 shakes of the lower sites and 871 rough paths gave sites at 167 places over 1 Å apart, and 82 saddles. No saddles were found to join 57 of the paths that were refined, which count by their highest points. Of its 287 minima, 1 wasn't used, as the glass there had made a move that, on the potential, also lowers it without the guest. In its further search for the lowest site, 1962 starts had the guest in a host atom's place, and that atom in a hole beside it.", "solution_energy_eV": {"r²SCAN": -2.18, "PBEsol": -2.25, "RPBE": -1.65}, "activation_energy_of_permeation_eV": {"r²SCAN": 0.59, "PBEsol": 0.49, "RPBE": 0.93}, "activation_energy_of_diffusion_eV": {"r²SCAN": 2.78, "PBEsol": 2.74, "RPBE": 2.58}, "r²SCAN": {"lowest_site": {"neighbours_Å": "B 1.49, Ta 2.07, Ta 2.14, Ta 2.17", "charge_e": -1.45, "cell's_moment_μB": {"with_the_guest": 0.0, "glass_alone": 0.0}, "wavenumbers_per_cm": "467, 471, 723", "partial_volume_Å³": 7.1, "estimated_change_at_a_relaxed_volume_eV": -0.06, "host's_largest_move_Å": "B 3.19", "without_the_guest": "the glass relaxes to another state, at +0.89 eV on the searches' settings"}, "highest_saddle": {"neighbours_Å": "Ta 1.98, Ta 2.00, Ta 2.04, B 2.07, B 2.10", "charge_e": -1.21, "cell's_moment_μB": {"with_the_guest": 0.0, "glass_alone": 0.0}, "wavenumbers_per_cm": "77, 545, 681", "partial_volume_Å³": 10.7, "estimated_change_at_a_relaxed_volume_eV": -0.11, "host's_largest_move_Å": "B 0.97", "without_the_guest": "the glass relaxes to another state, at +0.01 eV on the searches' settings", "atoms_near": "Ta 1.83 0.55 -0.54; Ta 0.54 -1.43 1.30; Ta -1.22 0.51 -1.56; B 0.28 -1.32 -1.57; B 0.48 1.56 1.33; B -1.23 -1.82 -0.97; B -0.23 0.43 2.47; B 1.50 0.47 2.18; B 0.49 1.93 -2.15; B -1.55 -2.46 0.60; Ta 0.09 3.18 -0.10; B -2.12 2.37 -0.41"}, "total_energies_over_the_lowest_site's_on_the_searches'_settings_eV": {"an_even_sample_of_the_places": [["5 Ta", 0.72], ["2 B, 3 Ta", 1.29], ["2 B, 3 Ta", 2.3], ["2 B, 2 Ta", 2.69], ["1 B, 3 Ta", 2.25], ["1 B, 3 Ta", 2.83], ["1 B, 3 Ta", 3.3], ["1 B, 3 Ta", 3.33], ["3 B, 1 Ta", 3.59], ["2 B, 2 Ta", 4.46]], "one_period_of_the_chain": [{"from": "1 B, 3 Ta", "site_eV": 1.94, "jump_Å": 2.7, "through": "1 B, 3 Ta", "converged_saddle_eV": 2.87}, {"from": "1 B, 4 Ta", "site_eV": 2.18, "jump_Å": 0.1, "through": "1 B, 4 Ta", "top_eV": 2.24}, {"from": "1 B, 4 Ta", "site_eV": 2.18, "jump_Å": 0.0, "through": "1 B, 4 Ta", "top_eV": 1.9}, {"from": "1 B, 4 Ta", "site_eV": 1.8, "jump_Å": 0.9, "through": "1 B, 5 Ta", "top_eV": 2.17}, {"from": "1 B, 3 Ta", "site_eV": 1.89, "jump_Å": 1.5, "through": "1 B, 4 Ta", "top_eV": 2.12}, {"from": "5 Ta", "site_eV": 0.72, "jump_Å": 1.1, "through": "1 B, 3 Ta", "top_eV": 0.84}, {"from": "1 B, 3 Ta", "site_eV": 0.71, "jump_Å": 0.9, "through": "1 B, 3 Ta", "top_eV": 1.07}, {"from": "1 B, 3 Ta", "site_eV": 1.23, "jump_Å": 0.1, "through": "1 B, 3 Ta", "top_eV": 1.69}, {"from": "1 B, 3 Ta", "site_eV": 1.26, "jump_Å": 1.4, "through": "1 B, 3 Ta", "top_eV": 1.95}, {"from": "1 B, 3 Ta", "site_eV": 1.9, "jump_Å": 0.2, "through": "1 B, 3 Ta", "top_eV": 2.0}, {"from": "1 B, 3 Ta", "site_eV": 1.65, "jump_Å": 0.1, "through": "1 B, 3 Ta", "top_eV": 1.67}, {"from": "1 B, 3 Ta", "site_eV": 1.25, "jump_Å": 1.7, "through": "1 B, 4 Ta", "rough_path's_top_eV": 2.0}, {"from": "1 B, 3 Ta", "site_eV": 1.61, "jump_Å": 0.9, "through": "1 B, 3 Ta", "top_eV": 2.58}, {"from": "1 B, 3 Ta", "site_eV": 2.08, "jump_Å": 1.2, "through": "1 B, 3 Ta", "top_eV": 2.9}, {"from": "1 B, 3 Ta", "site_eV": 2.36, "jump_Å": 1.8, "through": "2 B, 3 Ta", "top_eV": 2.71}, {"from": "1 B, 4 Ta", "site_eV": 0.7, "jump_Å": 1.8, "through": "1 B, 3 Ta", "top_eV": 2.11}, {"from": "1 B, 4 Ta", "site_eV": 1.7, "jump_Å": 1.6, "through": "1 B, 4 Ta", "rough_path's_top_eV": 2.55}, {"from": "1 B, 3 Ta", "site_eV": 1.84, "jump_Å": 1.8, "through": "2 B, 3 Ta", "top_eV": 2.87}, {"from": "2 B, 3 Ta", "site_eV": 2.08, "jump_Å": 1.8, "through": "1 B, 3 Ta", "rough_path's_top_eV": 2.98}, {"from": "1 B, 3 Ta", "site_eV": 1.38, "jump_Å": 1.2, "through": "1 B, 3 Ta", "rough_path's_top_eV": 2.63}, {"from": "4 Ta", "site_eV": 2.34, "jump_Å": 0.1, "through": "4 Ta", "top_eV": 2.1}, {"from": "4 Ta", "site_eV": 1.99, "jump_Å": 1.6, "through": "3 Ta", "rough_path's_top_eV": 2.83}, {"from": "1 B, 3 Ta", "site_eV": 2.15, "jump_Å": 0.9, "through": "1 B, 3 Ta", "rough_path's_top_eV": 2.97}, {"from": "1 B, 3 Ta", "site_eV": 1.48, "jump_Å": 1.2, "through": "1 B, 4 Ta", "rough_path's_top_eV": 2.16}, {"from": "1 B, 4 Ta", "site_eV": 1.91, "jump_Å": 1.6, "through": "1 B, 3 Ta", "rough_path's_top_eV": 2.87}, {"from": "1 B, 4 Ta", "site_eV": 1.14, "jump_Å": 0.1, "through": "1 B, 4 Ta", "top_eV": 1.25}, {"from": "1 B, 4 Ta", "site_eV": 1.25, "jump_Å": 1.6, "through": "2 B, 3 Ta", "top_eV": 2.64}]}}}, "cell 2": {"search": "On the potential, 220 starts, 100 shakes of the lower sites and 797 rough paths gave sites at 169 places over 1 Å apart, and 47 saddles. No saddles were found to join 28 of the paths that were refined, which count by their highest points. Of its 291 minima, 1 wasn't used, as the glass there had made a move that, on the potential, also lowers it without the guest. In its further search for the lowest site, 1968 starts had the guest in a host atom's place, and that atom in a hole beside it.", "solution_energy_eV": {"r²SCAN": -2.7, "PBEsol": -2.66, "RPBE": -2.1}, "activation_energy_of_permeation_eV": {"RPBE": 1.5}, "activation_energy_of_diffusion_eV": {"r²SCAN": 3.91, "PBEsol": 3.88, "RPBE": 3.6}, "r²SCAN": {"lowest_site": {"neighbours_Å": "B 1.48, Ta 2.08, Ta 2.14, Ta 2.19", "charge_e": -1.48, "cell's_moment_μB": {"with_the_guest": 0.0, "glass_alone": 0.0}, "wavenumbers_per_cm": "404, 574, 655", "partial_volume_Å³": 7.3, "estimated_change_at_a_relaxed_volume_eV": -0.08, "host's_largest_move_Å": "B 0.25", "without_the_guest": "the glass relaxes back"}, "highest_saddle": {"neighbours_Å": "Ta 1.86, Ta 1.95", "charge_e": -1.16, "cell's_moment_μB": {"with_the_guest": 0.0, "glass_alone": 0.0}, "wavenumbers_per_cm": "192i, 524, 673", "partial_volume_Å³": 13.6, "estimated_change_at_a_relaxed_volume_eV": -0.2, "host's_largest_move_Å": "B 1.26", "without_the_guest": "the glass relaxes to another state, at +0.31 eV on the searches' settings", "atoms_near": "Ta 1.77 -0.23 0.52; Ta -0.57 1.77 0.61; B -1.37 -0.95 -1.42; B -2.21 0.34 -0.52; B -0.35 -2.20 -0.76; B 1.40 2.08 -0.33; Ta -1.98 -1.64 0.74; B 0.33 -2.60 0.89; B -1.55 0.08 2.41; B -2.61 0.63 1.15; Ta -1.11 1.29 -2.41; B 1.42 0.60 2.53; B 1.34 -2.55 -0.71; B 0.28 2.75 -1.34; Ta 0.67 -1.54 -2.76; B 2.94 1.61 -0.17; Ta 0.42 -1.49 2.98"}, "total_energies_over_the_lowest_site's_on_the_searches'_settings_eV": {"an_even_sample_of_the_places": [["1 B, 4 Ta", 1.41], ["1 B, 3 Ta", 2.69], ["1 B, 3 Ta", 1.88], ["2 B, 2 Ta", 2.47], ["1 B, 3 Ta", 2.49], ["1 B, 4 Ta", 3.24], ["1 B, 3 Ta", 3.45], ["2 B, 2 Ta", 3.4], ["1 B, 2 Ta", 3.83], ["2 B, 2 Ta", 4.22]], "one_period_of_the_chain": [{"from": "4 Ta", "site_eV": 1.02, "jump_Å": 2.9, "through": "2 Ta", "converged_saddle_eV": 3.81}, {"from": "1 B, 3 Ta", "site_eV": 2.69, "jump_Å": 1.8, "through": "1 B, 2 Ta", "rough_path's_top_eV": 3.65}, {"from": "2 B, 3 Ta", "site_eV": 2.52, "jump_Å": 0.0, "through": "1 B, 3 Ta", "top_eV": 2.55}, {"from": "1 B, 3 Ta", "site_eV": 2.07, "jump_Å": 1.3, "through": "1 B, 2 Ta", "top_eV": 3.48}, {"from": "1 B, 3 Ta", "site_eV": 3.19, "jump_Å": 0.2, "through": "1 B, 3 Ta", "top_eV": 3.16}, {"from": "1 B, 3 Ta", "site_eV": 3.17, "jump_Å": 1.5, "through": "1 B, 3 Ta", "top_eV": 3.21}, {"from": "1 B, 2 Ta", "site_eV": 0.76, "jump_Å": 1.4, "through": "2 B, 4 Ta", "top_eV": 3.33}, {"from": "2 B, 3 Ta", "site_eV": 3.29, "jump_Å": 0.4, "saddle": "none on the potential"}, {"from": "1 B, 2 Ta", "site_eV": 2.58, "jump_Å": 0.1, "saddle": "none on the potential"}, {"from": "1 B, 2 Ta", "site_eV": 2.28, "jump_Å": 0.9, "through": "1 B, 2 Ta", "top_eV": 2.24}, {"from": "2 B, 2 Ta", "site_eV": 1.84, "jump_Å": 1.6, "through": "1 B, 1 Ta", "rough_path's_top_eV": 3.32}, {"from": "2 B, 2 Ta", "site_eV": 2.6, "jump_Å": 0.1, "through": "2 B, 2 Ta", "top_eV": 2.44}, {"from": "2 B, 2 Ta", "site_eV": 2.39, "jump_Å": 1.1, "through": "1 B, 2 Ta", "top_eV": 3.29}, {"from": "1 B, 3 Ta", "site_eV": 2.93, "jump_Å": 0.2, "through": "1 B, 3 Ta", "rough_path's_top_eV": 3.54}, {"from": "1 B, 3 Ta", "site_eV": 2.89, "jump_Å": 2.0, "through": "1 B, 3 Ta", "rough_path's_top_eV": 3.26}, {"from": "1 B, 3 Ta", "site_eV": 1.95, "jump_Å": 0.0, "through": "1 B, 3 Ta", "top_eV": 1.88}, {"from": "1 B, 3 Ta", "site_eV": 1.58, "jump_Å": 0.3, "through": "1 B, 3 Ta", "top_eV": 1.77}, {"from": "3 Ta", "site_eV": 1.52, "jump_Å": 0.1, "through": "3 Ta", "top_eV": 1.74}, {"from": "3 Ta", "site_eV": 1.86, "jump_Å": 1.7, "through": "3 Ta", "top_eV": 2.59}, {"from": "4 Ta", "site_eV": 1.15, "jump_Å": 0.6, "through": "4 Ta", "top_eV": 1.19}, {"from": "4 Ta", "site_eV": 0.79, "jump_Å": 0.3, "saddle": "none on the potential"}, {"from": "3 Ta", "site_eV": 0.65, "jump_Å": 0.7, "through": "4 Ta", "top_eV": 0.83}, {"from": "4 Ta", "site_eV": 0.89, "jump_Å": 0.0, "through": "4 Ta", "top_eV": 0.93}]}}}, "cell 3": {"search": "On the potential, 220 starts, 100 shakes of the lower sites and 880 rough paths gave sites at 161 places over 1 Å apart, and 40 saddles. No saddles were found to join 49 of the paths that were refined, which count by their highest points. In its further search for the lowest site, 1955 starts had the guest in a host atom's place, and that atom in a hole beside it.", "solution_energy_eV": {"r²SCAN": -2.52, "PBEsol": -2.4, "RPBE": -1.89}, "activation_energy_of_permeation_eV": {"r²SCAN": 0.09, "PBEsol": 0.04, "RPBE": 0.48}, "activation_energy_of_diffusion_eV": {"r²SCAN": 2.61, "PBEsol": 2.44, "RPBE": 2.37}, "r²SCAN": {"lowest_site": {"neighbours_Å": "B 1.43, Ta 2.07, Ta 2.12, Ta 2.31", "charge_e": -1.49, "cell's_moment_μB": {"with_the_guest": 0.0, "glass_alone": 0.0}, "wavenumbers_per_cm": "365, 557, 751", "partial_volume_Å³": 8.7, "estimated_change_at_a_relaxed_volume_eV": -0.09, "host's_largest_move_Å": "B 1.36", "without_the_guest": "the glass relaxes to another state, at +0.35 eV on the searches' settings", "atoms_near": "B 0.38 -1.37 -0.18; Ta -1.34 0.38 1.53; Ta 1.61 1.37 -0.11; Ta -1.08 1.11 -1.71; B 1.49 -1.73 1.03; B -1.29 -2.29 -0.80; B -2.77 0.12 -0.31; B 1.06 0.91 -2.44; B -0.84 2.69 0.05; B -2.21 -0.90 -1.56; B -2.34 1.73 0.04; B 0.09 2.52 1.54; B 2.68 -0.55 1.31; Ta 0.15 -1.76 -2.46; Ta 2.74 -1.63 -1.00; B 2.72 0.52 -1.97"}, "highest_saddle": {"neighbours_Å": "B 1.40, Ta 1.99, Ta 2.03", "charge_e": -1.46, "cell's_moment_μB": {"with_the_guest": 0.0, "glass_alone": 0.0}, "wavenumbers_per_cm": "56, 636, 771", "partial_volume_Å³": 10.2, "estimated_change_at_a_relaxed_volume_eV": -0.11, "host's_largest_move_Å": "Ta 0.69", "without_the_guest": "the glass relaxes back", "atoms_near": "B 0.65 1.24 -0.04; Ta 0.39 -1.15 -1.58; Ta -1.57 0.85 0.95; B -1.18 -1.49 1.26; B 0.44 2.03 1.49; B -0.67 -2.49 0.04; B 1.60 1.40 -1.46; Ta -0.65 1.96 -2.00; B 2.38 -1.84 0.25; B 2.20 -0.34 2.11; B -0.10 1.15 2.85; Ta 0.84 -2.27 2.12; B -0.55 -0.13 -3.33; B -2.79 -1.11 1.57"}, "total_energies_over_the_lowest_site's_on_the_searches'_settings_eV": {"an_even_sample_of_the_places": [["1 B, 3 Ta", 1.09], ["1 B, 3 Ta", 1.7], ["2 B, 2 Ta", 1.68], ["2 B, 2 Ta", 2.18], ["2 B, 2 Ta", 2.74], ["1 B, 3 Ta", 3.08], ["2 B, 2 Ta", 2.76], ["2 B, 2 Ta", 3.73], ["1 B, 3 Ta", 4.13], ["2 B, 3 Ta", 4.94]], "one_period_of_the_chain": [{"from": "1 B, 3 Ta", "site_eV": 2.17, "jump_Å": 1.7, "through": "1 B, 2 Ta", "converged_saddle_eV": 2.73}, {"from": "1 B, 3 Ta", "site_eV": 2.31, "jump_Å": 1.3, "saddle": "none on the potential"}, {"from": "4 Ta", "site_eV": 0.32, "jump_Å": 1.4, "through": "1 B, 4 Ta", "top_eV": 1.08}, {"from": "1 B, 3 Ta", "site_eV": 0.68, "jump_Å": 2.0, "through": "1 B, 2 Ta", "top_eV": 2.26}, {"from": "2 B, 2 Ta", "site_eV": 0.83, "jump_Å": 1.4, "through": "2 B, 3 Ta", "rough_path's_top_eV": 1.94}, {"from": "1 B, 3 Ta", "site_eV": 1.0, "jump_Å": 0.0, "through": "1 B, 3 Ta", "top_eV": 0.98}, {"from": "1 B, 3 Ta", "site_eV": 0.93, "jump_Å": 0.8, "through": "2 B, 3 Ta", "top_eV": 1.71}, {"from": "1 B, 3 Ta", "site_eV": 1.36, "jump_Å": 0.9, "through": "1 B, 2 Ta", "top_eV": 1.66}, {"from": "1 B, 3 Ta", "site_eV": 1.45, "jump_Å": 1.2, "through": "2 B, 3 Ta", "top_eV": 2.28}, {"from": "1 B, 3 Ta", "site_eV": 1.61, "jump_Å": 1.2, "saddle": "none on the potential"}, {"from": "1 B, 3 Ta", "site_eV": 1.43, "jump_Å": 0.2, "through": "1 B, 3 Ta", "rough_path's_top_eV": 1.39}, {"from": "1 B, 3 Ta", "site_eV": 0.4, "jump_Å": 1.4, "through": "1 B, 3 Ta", "rough_path's_top_eV": 2.71}, {"from": "2 B, 3 Ta", "site_eV": 1.89, "jump_Å": 0.2, "through": "2 B, 3 Ta", "top_eV": 2.01}, {"from": "2 B, 3 Ta", "site_eV": 2.03, "jump_Å": 0.5, "saddle": "none on the potential"}, {"from": "2 B, 2 Ta", "site_eV": 2.34, "jump_Å": 0.3, "through": "2 B, 2 Ta", "top_eV": 2.67}, {"from": "2 B, 2 Ta", "site_eV": 2.53, "jump_Å": 1.5, "through": "1 B, 2 Ta", "rough_path's_top_eV": 3.02}, {"from": "2 B, 3 Ta", "site_eV": 1.27, "jump_Å": 0.2, "through": "1 B, 3 Ta", "rough_path's_top_eV": 1.58}, {"from": "1 B, 3 Ta", "site_eV": 1.67, "jump_Å": 0.8, "through": "2 B, 3 Ta", "rough_path's_top_eV": 2.11}, {"from": "2 B, 3 Ta", "site_eV": 1.85, "jump_Å": 0.0, "through": "2 B, 3 Ta", "top_eV": 1.83}, {"from": "2 B, 3 Ta", "site_eV": 1.84, "jump_Å": 0.8, "through": "1 B, 3 Ta", "rough_path's_top_eV": 2.3}]}}}}, "doubts": ["Some of these results are doubtful; see the notes after them."], "notes_on_the_results": {"doubts": ["In cell 1, at the lowest site one of the host's B atoms has moved 3.2 Å, to another place. The search can miss lower sites of that sort, and the way to this one wasn't calculated.", "In cell 2, DFT didn't join one of the chain's converged saddles to both sites of its hop, so that hop may have a higher one."]}, "run_times": ["r²SCAN relaxation of the glass alone, in VASP, 3 runs (120 atoms): 201 to 237 s each on 16 vCPUs (AMD EPYC, Intel Xeon).", "a map of the guest's sites and hops on the learned potential PET-MAD-S 1.6, 3 runs (121 atoms): 6,883 to 12,977 s each on 32 vCPUs (AMD EPYC, Intel Xeon).", "r²SCAN single points, relaxations and vibrations at the guest's sites, in VASP, 5 runs (121 atoms): 653 to 3,464 s each on 32 vCPUs (AMD EPYC, Intel Xeon).", "final r²SCAN single point without spin, in VASP, 10 runs (120 to 121 atoms): 442 to 638 s each on 32 vCPUs (AMD EPYC, Intel Xeon).", "final r²SCAN single point with spin, in VASP, 3 runs (120 atoms): 733 to 934 s each on 32 vCPUs (AMD EPYC, Intel Xeon).", "r²SCAN single points with and without spin, in VASP, 7 runs (121 atoms): 251 to 333 s each on 16 vCPUs (AMD EPYC, Intel Xeon).", "final PBEsol single point without spin, in VASP, 10 runs (120 to 121 atoms): 176 to 403 s each on 32 vCPUs (AMD EPYC).", "final RPBE single point without spin, in VASP, 10 runs (120 to 121 atoms): 167 to 373 s each on 32 vCPUs (AMD EPYC, Intel Xeon).", "r²SCAN relaxation of the glass with its guest taken out, in VASP, 10 runs (120 atoms): 244 to 714 s each on 16 vCPUs (AMD EPYC, Intel Xeon).", "r²SCAN single points, saddles and vibrations along the guest's chains of hops, in VASP, 3 runs (121 atoms): 4,469 to 9,634 s each on 32 vCPUs (AMD EPYC, Intel Xeon).", "the guest in the host's atoms' places, on the learned potential PET-MAD-S 1.6, 3 runs (121 atoms): 5,133 to 5,655 s each on 32 vCPUs (AMD EPYC, Intel Xeon).", "r²SCAN single points of the guest's gas or crystal, in VASP (2 atoms): 526 s on 16 vCPUs (AMD EPYC).", "PBEsol single points of the guest's gas or crystal, in VASP (2 atoms): 488 s on 16 vCPUs (AMD EPYC).", "RPBE single points of the guest's gas or crystal, in VASP (2 atoms): 416 s on 16 vCPUs (AMD EPYC)."]}